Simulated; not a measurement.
{"formula": "C12H18N4Se2", "space_group": "C2/c", "property": "orbital make-up of the electronic states", "method": {"name": "r²SCAN+rVV10, with Löwdin's projections of the states", "program": "our DFT code", "known_error": "In our tests on 61 crystals, our DFT code and VASP agreed within 0.05 eV on a centre and 1 point on a share nine times in ten, but another choice of orbitals often changes a share by 10 to 60% of itself, and typically moves a centre by 0.1 eV, or by 0.3 for an early metal's d and 0.7 for a metal's p."}, "notes": ["Our DFT code projects the states on free atoms' orbitals, made orthogonal by Löwdin's method, and our own script averages over energy, so counts and shares are approximate.", "A shell's centre is the mean energy of the middle 80% of its filled states, over all its element's atoms, and its marks are the means around their 10% and 90% points. Its count includes its share of the bonds, so a formally empty shell has one too.", "Energies are from the valence-band top, and states are counted down to −12 eV. A shell may have gaps between its marks, so its centre is a mean and needn't be a level. Weight in a distant band can pull a mark far out, and the centre too.", "The shares of the highest filled and the lowest empty state are means over any states that are degenerate with them. Those within 0.3 eV can differ, since a flatter band nearby can outweigh that state.", "The rest of the states lies in shells that aren't named, such as most elements' outer s, or in no orbital, as between the atoms.", "These states are calculated without spin–orbit coupling, which would split Se 4p.", "The remaining notes are on the crystal's structure and ground state.", "In a crystal of molecules, the gap in r²SCAN+rVV10 was typically 35 to 45% narrower than by G₀W₀ in our tests."], "caution": "Some of these results are doubtful; see the notes after them.", "structure": {"cell": {"a": 11.343, "b": 8.747, "c": 14.084, "beta": 106.63}, "sites": [["C", "8f", 0.0406, 0.131, 0.1206], ["C", "8f", 0.0499, 0.4309, 0.6374], ["C", "8f", 0.0616, 0.4914, 0.5392], ["C", "8f", 0.078, 0.1491, 0.6306], ["C", "8f", 0.1129, 0.2286, 0.8768], ["C", "8f", 0.115, 0.0737, 0.8812], ["H", "8f", 0.0161, 0.4989, 0.8374], ["H", "8f", 0.0421, 0.2011, 0.4024], ["H", "8f", 0.0936, 0.1414, 0.0674], ["H", "8f", 0.0986, 0.1671, 0.1934], ["H", "8f", 0.1082, 0.3978, 0.0537], ["H", "8f", 0.1227, 0.4159, 0.5128], ["H", "8f", 0.1385, 0.4349, 0.6943], ["H", "8f", 0.1831, 0.3118, 0.8766], ["H", "8f", 0.1873, -0.0085, 0.8864], ["N", "8f", 0.0024, 0.0265, 0.623], ["N", "8f", 0.0062, 0.2736, 0.6302], ["Se", "8f", 0.2431, 0.145, 0.6405]], "relaxed_in": "r²SCAN+rVV10", "starting_structure": "a measured one from the Crystallography Open Database"}, "values": {"filled_shells": {"C 2p": {"electrons_per_atom": 2.8, "centre_eV": -6.3, "lower_mark_eV": -10.0, "upper_mark_eV": -2.8}, "H 1s": {"electrons_per_atom": 0.7, "centre_eV": -6.64, "lower_mark_eV": -10.3, "upper_mark_eV": -4.0}, "N 2p": {"electrons_per_atom": 3.0, "centre_eV": -6.85, "lower_mark_eV": -11.3, "upper_mark_eV": -2.5}, "Se 4p": {"electrons_per_atom": 4.5, "centre_eV": -1.51, "lower_mark_eV": -5.1, "upper_mark_eV": -0.3}}, "shares_within_0.3_eV_of_the_valence_band_top_percent": {"Se 4p": 67, "C 2p": 19, "N 2p": 12, "H 1s": 1, "the rest": 1}, "shares_within_0.3_eV_of_the_conduction_band_bottom_percent": {"C 2p": 48, "N 2p": 26, "Se 4p": 9, "H 1s": 7, "the rest": 10}, "shares_of_the_highest_filled_state_percent": {"Se 4p": 69, "C 2p": 18, "N 2p": 11, "the rest": 1}, "shares_of_the_lowest_empty_state_percent": {"C 2p": 47, "N 2p": 27, "Se 4p": 8, "H 1s": 7, "the rest": 11}}, "ground_state": {"method": "r²SCAN+rVV10", "program": "our DFT code", "energy_above_hull_meV_per_atom": 154, "magnetic_order": "none"}, "notes_on_the_results": {"notes": ["What a shell has below the lowest energy that is counted, as in the 2s bands of N, O and F, is left out, so its count can be short. That limit may run through a band here, so the marks and centres of C 2p, H 1s and N 2p may depend on it.", "The remaining notes are on the crystal's structure and ground state.", "Its volume ends 7% smaller than in the measured structure from which it began. The calculation leaves out thermal and zero-point expansion."]}, "run_times": {"this_property": ["Our DFT code, r²SCAN+rVV10 single point with density of states (72 atoms, 48 k-points, 320-point k-mesh for the density of states): 3.4 min on 16 vCPUs (Intel Xeon)."]}}